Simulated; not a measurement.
{"formula": "TbCo4B4", "space_group": "P4_2/nmc", "property": "plasma frequency and Fermi velocity", "method": {"name": "r²SCAN", "program": "Our DFT code and BoltzTraP2 26.3.1", "known_error": "In our tests on 28 metals, its plasma frequencies missed the measured ones by 13% in the median and were mostly too high, most of all in the magnets Fe and FeSn, at 1.7 and 2.6 times the measured."}, "notes": ["BoltzTraP2 interpolated the bands from 3540 irreducible k-points. The sums over the Fermi surface are at 300 K, without spin–orbit coupling, averaged over magnetic domains. The plasma frequency is Drude's, unscreened. All electrons are taken to have one mean free path λ, which isn't calculated. Correlations that make electrons heavier are left out.", "These are the figures of the magnetic order that is given, and can change much with that order.", "The remaining notes are on the crystal's structure and ground state.", "A real form can lie above another if it is made at high pressure or temperature. DFT can also misrank two forms, as r²SCAN puts rutile above anatase, and hcp Co above bcc.", "Tb is calculated as trivalent, with its 4f electrons held in the core, so their moment and levels are left out. Its PAW file is pslibrary's, regenerated with an added f projector that was set by agreement with VASP.", "r²SCAN puts the magnetic metals Cr, Fe and Co too low in energy beside many of their compounds, so one that has been made can seem unstable, most of all where that element is among its competing phases.", "r²SCAN can give a metal moments that are too large, or that the real one lacks, and can choose the wrong order."], "caution": "The crystal's structure or ground state is in some doubt; see the notes after the results.", "structure": {"origin_choice": 2, "cell": {"a": 4.998, "c": 6.935}, "sites": [["Tb", "2a", 0.75, 0.25, 0.75], ["Co", "8g", 0.25, 0.5045, 0.6158], ["B", "8g", 0.25, 0.0745, 0.9097]], "relaxed_in": "r²SCAN", "starting_structure": "a calculated one from the Materials Project"}, "values": {"plasma_frequency_eV": 2.2, "rms_fermi_velocity_1e5_m_per_s": 2.16, "resistivity_times_mean_free_path_1e-16_ohm_m2": 24.8, "lowest_plasma_frequency_eV": 1.43, "highest_plasma_frequency_eV": 2.5, "resistivity_times_mean_free_path_along_best_axis_1e-16_ohm_m2": 20.1, "resistivity_times_mean_free_path_along_worst_axis_1e-16_ohm_m2": 45.9}, "ground_state": {"method": "r²SCAN", "program": "our DFT code", "energy_above_hull_meV_per_atom": 16, "magnetic_order_without_4f_moments": "antiferromagnetic", "kind_of_order_is_decided_in_this_method": false}, "notes_on_the_results": {"notes": ["The plasma frequency is 2.50 eV in the ab plane and 1.43 along c, with a root mean square of 2.20. On their own k-mesh, these sums have 0.38 states per eV and atom at the Fermi level.", "The resistivity times λ is 20.1 × 10⁻¹⁶ Ω m² in the ab plane and 45.9 along c, with a harmonic mean of 24.8.", "The remaining notes are on the crystal's structure and ground state.", "The crystal lies 16 meV per atom above another structure of this formula, one built by analogy with a form of SmCo₄B₄, in space group P4_2/n.", "The magnetic order is undecided, since the lowest states are too close to rank with confidence.", "In its magnetic order, a distortion strains the crystal by up to 0.4% and shifts atoms by up to 0.04 Å, which is averaged out in the structure that is given."]}, "run_times": {"this_property": ["Our DFT code, r²SCAN single point with band energies, 31 runs (36 atoms, 250 k-points, spin-polarised): from 91 s (bands at 72 k-points) to 4.3 min (bands at 240 k-points) on 16 vCPUs, summing to 91 min.", "BoltzTraP2, band interpolation and Boltzmann transport, 4 runs (36 atoms, 24 bands): from 5 s (72 irreducible k-points) to 12 s (1,190 irreducible k-points) on 4 vCPUs (AMD EPYC), summing to 29 s.", "BoltzTraP2, band interpolation and Boltzmann transport (36 atoms, 24 bands, 3,540 irreducible k-points): 37 s on 32 vCPUs (Intel Xeon).", "Together these used 25 vCPU-hours."]}}